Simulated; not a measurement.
{"formula": "Ta3Mo2Ir", "space_group": "Cmmm", "property": "relaxed structure and formation energy", "method": {"name": "r²SCAN", "program": "our DFT code", "known_error": "On alloys and other crystals with few anions or none in our tests, it missed measured formation enthalpies by 0.05 eV per atom and volumes by 1.5% on average. Its competing phases and elements may have used one too. Put on one zero, their energies agreed within 0.13 meV per atom in nine of ten, but about one magnetic run in fifty ended in another state."}, "notes": ["A learned potential took the relaxation's first steps, and DFT finished it. No distortion of lower symmetry was looked for, except any that an order of spins or orbitals brings, so the crystal may be unstable against one.", "The values with spin–orbit coupling rest on a further run, with no atom moved. All the others leave it out. In our tests on six compounds, our DFT code and VASP differed by 0.01 eV per atom on average in the coupling's effect on the formation energy.", "The hull is built from a list of measured and predicted phases of these elements, in the same method. Most of those were relaxed by a learned potential and then loosely by DFT, which in a few left the potential's cell as it was.", "In our tests the cohesive energies of 22 transition metals missed by 0.4 eV per atom on average, and a compound carries its elements' errors in proportion.", "The states at the Fermi level are averaged over about 0.1 eV.", "A label such as Ta1 counts that element's sites, in the structure's order.", "The formation energy is relative to bcc Ta, bcc Mo and fcc Ir.", "Our list of phases has no other structure of this formula, so none was compared."], "structure": {"cell": {"a": 4.512, "b": 13.505, "c": 3.232}, "sites": [["Ta", "2a", 0, 0, 0], ["Ta", "4i", 0, 0.3311, 0], ["Mo", "4j", 0, 0.1639, 0.5], ["Ir", "2c", 0.5, 0, 0.5]], "relaxed_in": "r²SCAN", "before_relaxation": {"source": "a guess, made by putting other elements into another crystal's structure, and relaxing or resizing it with learned potentials", "space_group": "Cmmm", "cell": {"a": 4.501, "b": 13.563, "c": 3.225}, "sites": [["Ta", "2a", 0, 0, 0], ["Ta", "4i", 0, 0.3307, 0], ["Mo", "4j", 0, 0.1633, 0.5], ["Ir", "2c", 0.5, 0, 0.5]]}}, "values": {"formation_energy_eV_per_atom": -0.417, "energy_above_hull_meV_per_atom": 0, "cohesive_energy_eV_per_atom": 7.46, "band_gap_eV": 0.0, "states_at_fermi_level_per_eV_per_atom": 0.36, "unenhanced_sommerfeld_coefficient_mJ_per_K2_per_mol_of_atoms": 0.85, "density_g_per_cm3": 15.63, "volume_Å3_per_atom": 16.41, "magnetic_order": "none", "formation_energy_with_spin_orbit_eV_per_atom": -0.43, "band_gap_with_spin_orbit_eV": 0.0, "states_at_fermi_level_with_spin_orbit_per_eV_per_atom": 0.35, "dimensions_of_bonding": 3, "is_polar": false, "nearest_neighbours_Å": {"Ta–Mo": 2.74, "Ta–Ir": 2.77}, "neighbours": {"Ta1": "4 Mo at 2.74 Å, 4 Ir at 2.77 Å and 6 Ta (4 at 3.21 and 2 at 3.23 Å)", "Ta2": "6 Mo at 2.78 Å, 2 Ir at 2.80 Å and 6 Ta (2 at 3.14, 2 at 3.21 and 2 at 3.23 Å)", "Mo": "8 Ta (2 at 2.74 and 6 at 2.78 Å), 2 Ir at 3.16 Å and 4 Mo (2 at 3.23 and 2 at 3.24 Å)", "Ir": "8 Ta (4 at 2.77 and 4 at 2.80 Å), 4 Mo at 3.16 Å and 2 Ir at 3.23 Å"}, "lowest_mixture_of_other_formulas": [{"formula": "Ta6Mo5Ir", "space_group": "Immm", "share_of_atoms": 0.8, "formation_energy_eV_per_atom": -0.337, "structure_is_from": "Alexandria"}, {"formula": "TaIr", "space_group": "Cmcm", "share_of_atoms": 0.2, "formation_energy_eV_per_atom": -0.652, "structure_is_by_analogy": true}], "energy_above_that_mixture_meV_per_atom": -17}, "notes_on_the_results": {"notes": ["The TaIr in the mixture lies 11 meV per atom below a measured form, which is in space group Pmma (COD 1523600).", "The relaxed crystal is itself among the listed phases, one built by analogy with a form of Ta₃Mo₂Al.", "No lower state came from starting with parallel or opposed spins. The first, coarse run had moments, which died in the relaxation."]}, "run_times": {"relaxation_and_ground_state": ["The learned potential PET-MAD, first guess at the structure, which DFT may not use (6 atoms): 12 s on 4 vCPUs (AMD EPYC).", "Our DFT code, r²SCAN single point, 10 runs: from 7 s (6 atoms, 105 k-points, spin-polarised) to 28 s (12 atoms, 160 k-points, spin-polarised, light settings) on 4 vCPUs (AMD EPYC), summing to 2.4 min.", "Our DFT code, r²SCAN single point, 2 runs (12 atoms, spin-polarised, light settings): 10 s (192 k-points) and 18 s (168 k-points) on 16 vCPUs.", "Our DFT code, r²SCAN relaxation, 3 runs (6 atoms): from 9 s (864 k-points, 3 steps) to 16 s (384 k-points, spin-polarised, 6 steps) on 16 vCPUs (AMD EPYC), summing to 36 s.", "Our DFT code, r²SCAN single point with band energies (6 atoms, 432 k-points, bands at 359 k-points): 11 s on 16 vCPUs (AMD EPYC).", "Our DFT code, r²SCAN single point with density of states (6 atoms, 243 k-points, 1,944-point k-mesh for the density of states): 16 s on 4 vCPUs (AMD EPYC).", "Our DFT code, r²SCAN+SOC single point with density of states (6 atoms, 243 k-points, 1,944-point k-mesh for the density of states): 19 s on 16 vCPUs (AMD EPYC).", "Together these used 37 vCPU-minutes."]}}